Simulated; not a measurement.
{"formula": "La4GaAl3", "space_group": "Pmm2", "property": "orbital make-up of the electronic states", "method": {"name": "r²SCAN, with Löwdin's projections of the states", "program": "our DFT code", "known_error": "In our tests on 61 crystals, our DFT code and VASP agreed within 0.05 eV on a centre and 1 point on a share nine times in ten, but another choice of orbitals often changes a share by 10 to 60% of itself, and typically moves a centre by 0.1 eV, or by 0.3 for an early metal's d and 0.7 for a metal's p."}, "notes": ["Our DFT code projects the states on free atoms' orbitals, made orthogonal by Löwdin's method, and our own script averages over energy, so counts and shares are approximate.", "A shell's centre is the mean energy of the middle 80% of its filled states, over all its element's atoms, and its marks are the means around their 10% and 90% points. Its count includes its share of the bonds, so a formally empty shell has one too.", "Energies are from the Fermi level, and states are counted down to −12 eV, or −17 for La 5d, Ga 4s, Ga 4p and Al 3p. A shell may have gaps between its marks, so its centre is a mean and needn't be a level. Weight in a distant band can pull a mark far out, and the centre too.", "Densities of states are of both spins, and are converged to about 5%, except beside narrow peaks and in dips. Those at the Fermi level are averaged over about 0.1 eV, so beside a steep edge they take in its tail.", "The rest of the states lies in shells that aren't named, such as most elements' outer s, or in no orbital, as between the atoms. Most metals' empty p shells aren't projected on, so their neighbours' counts and shares take in part of that weight.", "The d shell of La is wide enough to take in part of the neighbours' states, so its weight in the filled states and at the Fermi level can be too high.", "The f shell of La is empty in the free atom, so its count is mixed in from other states, and its weight in the filled states and at the Fermi level depends much on the projection."], "caution": "The crystal's structure or ground state is in some doubt; see the notes after the results.", "values": {"filled_shells": {"La 5d": {"electrons_per_atom": 2.1, "centre_eV": -1.25, "lower_mark_eV": -4.5, "upper_mark_eV": -0.2}, "La 4f": {"electrons_per_atom": 0.1, "centre_eV": -0.87, "lower_mark_eV": -3.2, "upper_mark_eV": -0.2}, "Ga 4s": {"electrons_per_atom": 1.1, "centre_eV": -5.97, "lower_mark_eV": -7.1, "upper_mark_eV": -3.0}, "Ga 4p": {"electrons_per_atom": 2.3, "centre_eV": -1.48, "lower_mark_eV": -4.3, "upper_mark_eV": -0.3}, "Al 3p": {"electrons_per_atom": 2.2, "centre_eV": -1.4, "lower_mark_eV": -4.6, "upper_mark_eV": -0.3}}, "states_at_the_fermi_level_per_eV_per_atom": 0.59, "mean_states_per_eV_per_atom_in_ranges_from_the_fermi_level": {"−1.5 to 0 eV": 1.04, "−0.3 to 0 eV": 0.96, "0 to 0.3 eV": 0.75, "0 to 1.5 eV": 0.78}, "shares_at_the_fermi_level_percent": {"La 5d": 57, "Al 3p": 22, "Ga 4p": 8, "La 4f": 4, "the rest": 8}, "states_at_the_fermi_level_per_eV_per_atom_of_its_element": {"La 5d": 0.68, "La 4f": 0.052, "Ga 4s": 0.013, "Ga 4p": 0.38, "Al 3p": 0.35}}, "structure": {"cell": {"a": 4.33, "b": 4.673, "c": 11.621}, "sites": [["La", "1a", 0, 0, 0], ["La", "1b", 0, 0.5, 0.4901], ["La", "1c", 0.5, 0, 0.715], ["La", "1d", 0.5, 0.5, 0.2139], ["Ga", "1a", 0, 0, 0.2872], ["Al", "1b", 0, 0.5, 0.7884], ["Al", "1c", 0.5, 0, 0.4156], ["Al", "1d", 0.5, 0.5, 0.9206]], "relaxed_in": "r²SCAN", "starting_structure": "a calculated one from the Alexandria database"}, "ground_state": {"method": "r²SCAN", "program": "our DFT code", "energy_above_hull_meV_per_atom": 38, "magnetic_order": "ferromagnetic", "kind_of_order_is_decided_in_this_method": false}, "notes_on_the_results": {"notes": ["Within 1.5 eV of the Fermi level the density of states, per eV and atom and averaged over about 0.1 eV, is highest (1.60) at −0.40 eV. It stays above half of that from −0.83 to −0.08 eV. Within 1.5 eV of the Fermi level it is lowest (0.56) at the lower end of that range.", "The remaining notes are on the crystal's structure and ground state.", "The magnetic order is undecided, since a rougher run with opposed spins, which are slight within the atomic spheres, ended near or below parallel spins and wasn't followed up. DFT often gives a metal weak moments that the real one lacks, so this one's may not be real."]}, "run_times": {"this_property": ["Our DFT code, r²SCAN single point with density of states, 3 runs (8 atoms, 1,260-point k-mesh for the density of states, spin-polarised): from 1.9 min (192 k-points) to 4.9 min (780 k-points) on 16 vCPUs (AMD EPYC), summing to 9.3 min."]}}